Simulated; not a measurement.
{"formula": "ScMg2Ga3", "space_group": "P4/mmm", "property": "magnetic moments under pressure", "method": {"name": "r²SCAN, from cells of slightly less and more volume with the shape and atoms relaxed, at 0 K", "program": "dft", "known_error": "In our tests of r²SCAN on three strongly magnetic metals, the net moment's fall with pressure was within 12% of the measured one in two of them, but three times too small in YFe₂, and in 29 crystals whose d ln m/d ln V was 1 or more, another meta-GGA found no magnetic order in half, and typically differed by a factor of two in the rest."}, "notes": ["The remaining notes are on the crystal's structure and ground state.", "r²SCAN can give a metal moments that are too large, or that the real one lacks, and can choose the wrong order."], "caution": "Some of these results are doubtful; see the notes after them.", "values": {"log_moment_slope_with_log_volume": null, "hydrostatic_bulk_modulus_GPa": null}, "structure": {"cell": {"a": 3.15, "c": 11.172}, "sites": [["Sc", "1a", 0, 0, 0], ["Mg", "2g", 0, 0, 0.3337], ["Ga", "1d", 0.5, 0.5, 0.5], ["Ga", "2h", 0.5, 0.5, 0.1685]], "relaxed_in": "r²SCAN", "starting_structure": "a calculated one from the Alexandria database"}, "ground_state": {"method": "r²SCAN", "program": "dft", "energy_above_hull_meV_per_atom": 104, "magnetic_order": "antiferromagnetic", "kind_of_order_is_decided_in_this_method": false}, "notes_on_the_results": {"notes": ["Under pressure the cell's shape doesn't follow smoothly, so the numbers that follow may be far off, and don't count as results. With 2% less and more volume (steps of 0.02 in ln V), and the shape and atoms relaxed, in the same magnetic order, the pressure changes by +1.31 and −1.22 GPa, which is a bulk modulus of 63.2 GPa. Each 1% of volume changes a by 0.50% and c by 0.00%. The integral of the spin density's size, which is 0.08 μB per atom, changes by +2.31% when squeezed and by −3.67% when stretched, so d ln m/d ln V is −1.50.", "Its elastic constants didn't settle whether the structure is mechanically stable, and these results are for it with its symmetry kept.", "The remaining notes are on the crystal's structure and ground state.", "The magnetic order is undecided, since the lowest states are too close to rank with confidence."]}, "run_times": {"this_property": ["r²SCAN relaxation in a fixed cell, 7 runs (12 atoms, 484 k-points, spin-polarised): from 18 s (1 step) to 44 s (3 steps) on 16 vCPUs (Intel Xeon), summing to 3.3 min."]}}